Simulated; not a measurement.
{"formula": "Ba2Fe2As4O11", "space_group": "I4/mcm", "property": "Bader charges", "method": {"name": "r²SCAN+U (U = 2.5 eV on Fe), with Bader's analysis of the density", "program": "our DFT code", "known_error": "In our tests on over 100 crystals, our DFT code's and VASP's mean charges of an element differed by 0.01 e in the median, and by about 0.3 e at most, in perchlorates, where our DFT code's match a calculation with all the electrons."}, "notes": ["Sites are numbered by element in the order of the structure's list, and are given only where an element's atoms differ by 0.05 e or more.", "A Bader charge is not an oxidation state: in a salt it's usually smaller, and in an alloy it also counts how the atoms share the space.", "Our own script averages the atoms' charges, and gives any maximum of the density on a bond between two like atoms of a non-metal or metalloid to those atoms.", "The remaining notes are on the crystal's structure and ground state.", "In our tests on oxides, the gap in r²SCAN with a U missed measured ones by 0.5 eV on average, and was about as often too wide as too narrow.", "r²SCAN+U can choose the wrong magnetic order, or give one to a crystal that really has none."], "values": {"mean_charges_e": {"Ba": 1.66, "Fe": 1.9, "As": 1.74, "O": -1.28}, "charges_of_unlike_sites_e": {"O1": -1.16, "O2": -1.28, "O3": -1.3}, "mean_basin_volumes_Å3": {"Ba": 23.5, "Fe": 9.3, "As": 18.7, "O": 15.1}}, "structure": {"cell": {"a": 8.694, "c": 16.225}, "sites": [["Ba", "8h", 0.1726, 0.6726, 0], ["Fe", "8f", 0, 0, 0.1396], ["As", "16l", 0.1363, 0.6363, 0.3353], ["O", "4a", 0, 0, 0.25], ["O", "8g", 0, 0.5, 0.1168], ["O", "32m", 0.0763, 0.2089, 0.103]], "relaxed_in": "r²SCAN+U (U = 2.5 eV on Fe)", "starting_structure": "a calculated one from the Open Quantum Materials Database"}, "ground_state": {"method": "r²SCAN+U", "program": "our DFT code", "energy_above_hull_meV_per_atom": 0, "magnetic_order": "antiferromagnetic"}, "run_times": {"this_property": ["Our DFT code, r²SCAN+U single point with Bader charges (76 atoms, 36 k-points, spin-polarised): 1.9 min on 16 vCPUs (AMD EPYC)."]}}